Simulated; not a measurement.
{"formula": "PbAl2Se2S2", "space_group": "Cccm", "property": "electric field gradients and quadrupole couplings", "method": {"name": "r²SCAN+rVV10", "program": "dft", "known_error": "In our tests on 74 crystals, 83 quadrupole couplings of various elements lay typically 10% from the measured ones, and within 25% four times in five, though small ones can be far off."}, "notes": ["The gradients are for atoms at rest. Vzz is the tensor's principal value of largest size. A coupling is the size of eQVzz/h, for the isotope's tabulated quadrupole moment Q (Stone, IAEA, INDC(NDS)-0833, 2021).", "Spin–orbit coupling is left out, which can move the gradients at and beside Pb. In our tests it moved some heavy elements' by next to nothing, and Bi's in Bi₂Se₃ by over half.", "We haven't compared a gradient at Pb with measurement, so the known error doesn't cover it.", "The remaining notes are on the crystal's structure and ground state.", "The gap in r²SCAN+rVV10 is typically 20 to 30% too narrow, by our tests.", "With spin–orbit coupling a gap in r²SCAN+rVV10 is usually too narrow, so it needn't be nearer the real one than the gap without."], "structure": {"cell": {"a": 6.079, "b": 10.514, "c": 10.756}, "sites": [["Pb", "4a", 0, 0, 0.25], ["Al", "8l", 0.0076, 0.2624, 0], ["Se", "8k", 0.25, 0.25, 0.3312], ["S", "8l", 0.2301, 0.0873, 0]], "relaxed_in": "r²SCAN+rVV10", "starting_structure": "a calculated one, made by putting other elements into a structure from the Materials Project or the Crystallography Open Database and relaxing it with the learned potential PET-OMat"}, "values": {"sites": {"Pb": {"Vzz_1e21_V_per_m2": -9.9, "asymmetry": 0.29}, "Al": {"Vzz_1e21_V_per_m2": -1.18, "asymmetry": 0.33, "Vzz_axis": "at 24° to its shortest bond (to S)", "isotope": "27Al", "quadrupole_coupling_size_MHz": 4.18, "highest_NQR_line_MHz": 1.23}, "Se": {"Vzz_1e21_V_per_m2": 6.37, "asymmetry": 0.76}, "S": {"Vzz_1e21_V_per_m2": 3.12, "asymmetry": 0.72, "isotope": "33S", "quadrupole_coupling_size_MHz": 5.24, "highest_NQR_line_MHz": 2.84}}}, "ground_state": {"method": "r²SCAN+rVV10", "program": "dft", "energy_above_hull_meV_per_atom": 17, "magnetic_order": "none"}, "notes_on_the_results": {"notes": ["By Löwdin's projections, Al's p orbital along the axis of Vzz holds 0.55 electrons, and the two across it 0.54 each on average. These counts move charge from anions to cations, so they compare only between sites with like neighbours, and to about 0.03 electron. In our tests an imbalance of under 0.2 electron followed the gradient poorly."]}, "run_times": {"this_property": ["r²SCAN+rVV10 single point with electric field gradients (14 atoms, 108 k-points): 37 s on 4 vCPUs (Intel Xeon).", "r²SCAN+rVV10 single point (14 atoms, 108 k-points): 45 s on 4 vCPUs (Intel Xeon).", "Together these used 5.5 vCPU-minutes."]}}